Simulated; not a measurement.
{"formula": "Na3CaEu2BiSb2", "space_group": "Amm2", "property": "orbital make-up of the electronic states", "method": {"name": "r²SCAN+rVV10, with Löwdin's projections of the states", "program": "our DFT code", "known_error": "In our tests on 61 crystals, our DFT code and VASP agreed within 0.05 eV on a centre and 1 point on a share nine times in ten, but another choice of orbitals often changes a share by 10 to 60% of itself, and typically moves a centre by 0.1 eV, or by 0.3 for an early metal's d and 0.7 for a metal's p."}, "notes": ["Our DFT code projects the states on free atoms' orbitals, made orthogonal by Löwdin's method, and our own script averages over energy, so counts and shares are approximate.", "A shell's centre is the mean energy of the middle 80% of its filled states, over all its element's atoms, and its marks are the means around their 10% and 90% points. Its count includes its share of the bonds, so a formally empty shell has one too.", "Energies are from the valence-band top, and states are counted down to −12 eV, or −17 for Eu 5d, Bi 6s, Bi 6p, Sb 5s and Sb 5p. A shell may have gaps between its marks, so its centre is a mean and needn't be a level. Weight in a distant band can pull a mark far out, and the centre too.", "The shares of the highest filled and the lowest empty state are means over any states that are degenerate with them. Those within 0.3 eV can differ, since a flatter band nearby can outweigh that state.", "The rest of the states lies in shells that aren't named, such as most elements' outer s, or in no orbital, as between the atoms. Most metals' empty p shells aren't projected on, so their neighbours' counts and shares take in part of that weight.", "The empty d shell of Ca is projected on for the shares, and not for the counts.", "The d shells of Ca and Eu are wide enough to take in part of the neighbours' states, so their weight in the filled states can be too high.", "These states are calculated without spin–orbit coupling, which would split Bi 6p, Eu 4f and Sb 5p, and could mix or swap the make-up of the band edges.", "The remaining notes are on the crystal's structure and ground state.", "r²SCAN can make the volume of a compound of divalent Eu 5% too small.", "r²SCAN puts europium's filled 4f states too high, so the real gap may be much wider than r²SCAN's.", "The ground state's two gaps alone don't show whether spin–orbit coupling has inverted the bands.", "With spin–orbit coupling a gap in r²SCAN+rVV10 is usually too narrow, unless the bands are inverted, so it needn't be nearer the real one than the gap without.", "r²SCAN+rVV10 can choose the wrong magnetic order, or give one to a crystal that really has none."], "caution": "The crystal's structure or ground state is in some doubt; see the notes after the results.", "values": {"filled_shells": {"Eu 5d": {"electrons_per_atom": 1.4, "centre_eV": null, "lower_mark_eV": null, "upper_mark_eV": -1.3}, "Eu 4f": {"electrons_per_atom": 7.0, "centre_eV": -0.21, "lower_mark_eV": -0.3, "upper_mark_eV": -0.1}, "Bi 6s": {"electrons_per_atom": 1.7, "centre_eV": -10.74, "lower_mark_eV": -10.8, "upper_mark_eV": -10.3}, "Bi 6p": {"electrons_per_atom": 4.5, "centre_eV": -2.11, "lower_mark_eV": -3.3, "upper_mark_eV": -1.2}, "Sb 5s": {"electrons_per_atom": 1.6, "centre_eV": -9.07, "lower_mark_eV": -9.3, "upper_mark_eV": -8.4}, "Sb 5p": {"electrons_per_atom": 4.4, "centre_eV": -2.18, "lower_mark_eV": -3.3, "upper_mark_eV": -1.4}}, "shares_within_0.3_eV_of_the_valence_band_top_percent": {"Eu 4f": 98, "Eu 5d": 1, "Sb 5p": 1}, "shares_within_0.3_eV_of_the_conduction_band_bottom_percent": {"Eu 5d": 66, "Ca 3d": 12, "Eu 4f": 4, "Sb 5p": 3, "Bi 6p": 1, "Sb 5s": 1, "the rest": 12}, "shares_of_the_highest_filled_state_percent": {"Eu 4f": 84, "Sb 5p": 11, "Ca 3d": 2, "Eu 5d": 2, "Bi 6p": 1, "the rest": 1}, "shares_of_the_lowest_empty_state_percent": {"Eu 5d": 62, "Ca 3d": 14, "Sb 5s": 3, "Eu 4f": 3, "Sb 5p": 1, "Bi 6p": 1, "Bi 6s": 1, "the rest": 16}}, "structure": {"cell": {"a": 4.78, "b": 13.905, "c": 8.116}, "sites": [["Na", "2a", 0, 0, 0], ["Na", "4d", 0, 0.1223, 0.3672], ["Ca", "2b", 0.5, 0, 0.6634], ["Eu", "4e", 0.5, 0.2114, 0.032], ["Bi", "2b", 0.5, 0, 0.2476], ["Sb", "4d", 0, 0.1643, 0.7429]], "relaxed_in": "r²SCAN+rVV10", "starting_structure": "a calculated one from the Open Quantum Materials Database"}, "ground_state": {"method": "r²SCAN+rVV10", "program": "our DFT code", "energy_above_hull_meV_per_atom": 2, "magnetic_order": "antiferromagnetic", "kind_of_order_is_decided_in_this_method": false}, "notes_on_the_results": {"notes": ["Part of Eu 5d lies far down, among the s bands, which pull its lower mark down to −8.9 eV, and can pull its centre too, which comes out at −2.89 eV, so neither is given as a value.", "The remaining notes are on the crystal's structure and ground state.", "The magnetic order is undecided, since the lowest states are too close to rank with confidence.", "The gap depends on the order: in r²SCAN+rVV10 and on the same k-points, another state, with a net moment of 14.0 μB per formula unit, has no gap."]}, "run_times": {"this_property": ["Our DFT code, r²SCAN+rVV10 single point with density of states, 2 runs (18 atoms, 72 k-points, 336-point k-mesh for the density of states, spin-polarised): 3.2 to 3.7 min each on 16 vCPUs (Intel Xeon).", "Of these, the runs added for the analysis of the shells (methods run: r²SCAN+rVV10) used 59 vCPU-minutes.", "Of these, the runs added for the analysis of the band edges (methods run: r²SCAN+rVV10) used 52 vCPU-minutes.", "A calculation may also rest on runs that weren't added for it."]}}